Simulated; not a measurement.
{"formula": "YCo5Si3", "space_group": "P6_3/m", "property": "relaxed structure and formation energy", "method": {"name": "r²SCAN", "program": "dft", "known_error": "On magnetic metals in our tests, it missed measured formation enthalpies by 0.08 eV per atom and volumes by 2% on average. Its competing phases and elements may have used any of our builds. Put on one zero, their energies agreed within 0.13 meV per atom in nine of ten, but about one magnetic run in fifty ended in another state."}, "notes": ["A learned potential took the relaxation's first steps, and DFT finished it. No distortion of lower symmetry was looked for, except any that an order of spins or orbitals brings, so the crystal may be unstable against one.", "The hull is built from a list of measured and predicted phases of these elements, in the same method. Most of those were relaxed by a learned potential and then loosely by DFT, which in a few left the potential's cell as it was.", "In our tests the cohesive energies of 22 transition metals missed by 0.4 eV per atom on average, and a compound carries its elements' errors in proportion.", "The states at the Fermi level are averaged over about 0.1 eV.", "A label such as Co1 counts that element's sites, in the structure's order.", "The formation energy is relative to hcp Y (ferromagnetic in r²SCAN, unlike the real metal; the moments lower that metal by about 40 meV per Y atom), ferromagnetic fcc Co (lower in r²SCAN than its usual form) and diamond Si.", "Our list of phases has no other structure of this formula, so none was compared.", "The relaxed crystal is itself among the listed phases, one from the Materials Project.", "r²SCAN puts the magnetic metals Cr, Fe and Co too low in energy beside many of their compounds, so one that has been made can seem unstable, most of all where that element is among its competing phases. In our tests, the formation energies of CoSb, Co₂P, Zr₂Co, HfCo₂, FeGe, FeSi and Cr₃Si lay about 0.1 to 0.2 eV per atom above measured ones, but those of Pt's alloys with Cr or Fe (CrPt₃, FePt, FePt₃ and Fe₃Pt) lay about as far below.", "r²SCAN can give a metal moments that are too large, or that the real one lacks, and can choose the wrong order."], "caution": "Some of these results are doubtful; see the notes after them.", "structure": {"cell": {"a": 14.567, "c": 3.684}, "sites": [["Y", "6h", 0.1012, 0.3936, 0.25], ["Co", "6h", 0.0302, 0.1247, 0.25], ["Co", "6h", 0.048, 0.7806, 0.25], ["Co", "6h", 0.2253, 0.6523, 0.25], ["Co", "6h", 0.4134, 0.1467, 0.25], ["Co", "6h", 0.5336, 0.0744, 0.25], ["Si", "6h", 0.063, 0.63, 0.25], ["Si", "6h", 0.2465, 0.1275, 0.25], ["Si", "6h", 0.5574, 0.3178, 0.25]], "relaxed_in": "r²SCAN", "before_relaxation": {"source": "a calculated one from the Materials Project", "space_group": "P6_3/m", "cell": {"a": 14.695, "c": 3.689}, "sites": [["Y", "6h", 0.0999, 0.3931, 0.25], ["Co", "6h", 0.0291, 0.1261, 0.25], ["Co", "6h", 0.0481, 0.7816, 0.25], ["Co", "6h", 0.226, 0.6533, 0.25], ["Co", "6h", 0.4129, 0.1475, 0.25], ["Co", "6h", 0.5335, 0.0741, 0.25], ["Si", "6h", 0.0629, 0.631, 0.25], ["Si", "6h", 0.2465, 0.1285, 0.25], ["Si", "6h", 0.557, 0.3185, 0.25]]}}, "values": {"formation_energy_eV_per_atom": -0.489, "energy_above_hull_meV_per_atom": 40, "cohesive_energy_eV_per_atom": 5.13, "band_gap_eV": 0.0, "states_at_fermi_level_per_eV_per_atom": 0.59, "unenhanced_sommerfeld_coefficient_mJ_per_K2_per_mol_of_atoms": 1.38, "density_g_per_cm3": 6.89, "volume_Å3_per_atom": 12.54, "magnetic_order": "ferromagnetic", "kind_of_order_is_decided_in_this_method": false, "net_moment_μB_per_formula_unit": 1.42, "dimensions_of_bonding": 3, "is_polar": false, "nearest_neighbours_Å": {"Co–Si": 2.22, "Y–Si": 2.89}, "neighbours": {"Y": "6 Si (2 at 2.89, 2 at 2.90 and 2 at 2.93 Å), 12 Co at 2.93 to 3.52 Å and 2 Y at 3.68 Å [3 more Si at 3.66 to 3.75 Å]", "Co1": "3 Si (1 at 2.26 and 2 at 2.43 Å) and 9 Co (5 at 2.47 to 2.49 and 4 at 2.84 to 2.86 Å)", "Co2 and Co5": "4 Si at 2.26 to 2.31 Å, 5 Co at 2.45 to 2.86 Å and 3 Y at 3.00 to 3.15 Å", "Co3": "5 Si (1 at 2.22, 2 at 2.36 and 2 at 2.37 Å), 6 Co (2 at 2.56, 2 at 2.70 and 2 at 2.73 Å) and 2 Y at 3.22 and 3.26 Å", "Co4": "4 Si (3 at 2.30 and 1 at 2.32 Å), 5 Co (1 at 2.45, 2 at 2.63 and 2 at 2.73 Å) and 3 Y (2 at 2.93 and 1 at 3.13 Å)", "Si1": "7 Co at 2.22 to 2.31 Å and 2 Y at 2.90 Å", "Si2": "7 Co at 2.26 to 2.43 Å and 2 Y at 2.93 Å", "Si3": "6 Co at 2.29 to 2.37 Å, 2 Si at 2.58 Å and 2 Y at 2.89 Å"}, "lowest_mixture_of_other_formulas": [{"formula": "YCo2Si2", "space_group": "I4/mmm", "share_of_atoms": 0.556, "formation_energy_eV_per_atom": -0.76, "structure_is_from": "the Materials Project"}, {"formula": "Co3Si", "space_group": "Fm-3m", "share_of_atoms": 0.444, "formation_energy_eV_per_atom": -0.24, "structure_is_by_analogy": true}], "energy_above_that_mixture_meV_per_atom": 40}, "notes_on_the_results": {"notes": ["The magnetic order is undecided, since the lowest states are too close to rank with confidence."]}, "run_times": {"relaxation_and_ground_state": ["The learned potential PET-OMat, first guess at the structure, which DFT may not use (54 atoms): 11 s on 4 vCPUs (AMD EPYC).", "r²SCAN single point, 19 runs: from 18 s (54 atoms, 90 k-points, light settings) to 22 min (108 atoms, 112 k-points, spin-polarised) on 16 vCPUs, summing to 2.2 h.", "r²SCAN relaxation, 2 runs (54 atoms, 90 k-points, spin-polarised): 3.9 min (5 steps) and 14 min (6 steps) on 16 vCPUs (Intel Xeon).", "r²SCAN relaxation, 2 runs (108 atoms, 112 k-points, spin-polarised, 4 steps): 8.9 to 13 min each on 32 vCPUs (Intel Xeon).", "r²SCAN single point with band energies (54 atoms, 224 k-points, bands at 78 k-points, spin-polarised): 7.4 min on 16 vCPUs (Intel Xeon).", "Together these used 54 vCPU-hours."]}}